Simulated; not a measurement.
{"fragment": "H", "formula": "H", "covered_by": "H*, 16 in the cell, or 9.1 a nm²", "face": "Mo(110)", "about": "Part of a network of reactions for the thermal atomic layer deposition of Mo on itself. The slab was cut from the crystal at rev-vdW-DF2's lattice (a = 3.149 Å), and is 6.7 Å thick, with its lowest 50% of atoms held. In rev-vdW-DF2's tests of this slab with Cl, CO and an adatom, a finer k-mesh than the energies' moved an energy of adsorption by up to 0.03 eV (1.5%), a wider cell (where the site was the same) by 0.02 eV (0.8%), and more held layers by 0.02 eV (0.9%), where the percentages are of those energies' mean size. ", "method": "Plane-wave PAW DFT in our DFT code. rev-vdW-DF2 made the structures and vibrations, from starts that learned potentials proposed, and r²SCAN+rVV10, optB88-vdW and RPBE are single points on those structures. optB88-vdW is close kin to rev-vdW-DF2, so their agreement shows little. RPBE has no dispersion, so it binds large fragments too weakly, to the slab and to each other. A star marks what is adsorbed. Energies are electronic, with no zero-point energy unless they say so. PET-MAD ran with D3 dispersion. The slab is Mo100, with its lowest 50 atoms held, in a cell of 1.75 nm² by 20 Å, with a dipole correction. Its k-mesh is 2×2 shifted for structures and 3×3 for energies, which are extrapolated from a Gaussian smearing of 0.2 eV. Each energy had a search for lower electronic states. rev-vdW-DF2's also tested for a magnet, and the other methods have spin only where it found one. In a bond or a structure the slab's atoms are marked (s) and the layer's (l), and z is from the slab's highest atom under the layer alone. Atoms count as bonded within 1.22 times the sum of their covalent radii plus 0.1 Å, and hollows of different stacking aren't told apart. Wavenumbers are with the slab held still, so by the reduced mass the stretch of a bond to one of its atoms is too low, by up to about half where that atom is much the lighter. The layer is held still too, so the stretch of a heavy atom's bond to one of its light atoms can be several times too low. The layer's copies are spectators, and whatever the equation names is added to them. Every structure has that same count, which stay whole on the slab but are arranged anew, and its energy is taken against the layer alone, as its own search arranged it, which needn't be the lowest way. What is added can squeeze the spectators into the rest of a small cell, which can cost more than on a wide face at this coverage. Only a metal atom that is added, bare or in a complex, may bond to spectators, and not if one of its ligands is their like. Any other bond to one counts as another species, and so as another step. Whether such a layer would form, or last at a process's temperature, isn't tested here.", "the_layer_alone_in_rev-vdW-DF2": {"copies_by_their_bonds": {"H to 3 Mo": 16}}, "known_errors": ["Against 9 binding energies of H, O and small molecules on Ru, Rh and Ir, derived from measurements, the mean absolute error was 0.33 eV (29% of the mean size) in rev-vdW-DF2, 0.49 (43%) in r²SCAN+rVV10, 0.33 (29%) in optB88-vdW and 0.29 (25%) in RPBE. In rev-vdW-DF2, all of them were too strong. RPBE's error is mostly that of NH₃ and two alkanes, which it binds too weakly or not at all. In rev-vdW-DF2, 7 differences between them of over 0.2 eV (0.61 on average) were 25% off, and 100% had the right sign. So rev-vdW-DF2 missed our pass mark (0.2 eV and 25%, with differences under 50% off and 85% right in sign). Trends between faces are barely tested. No measured case had a halogen, a precursor or a large ligand, or was on Mo or a compound.", "That check is of clean faces. Among spectators only two values were checked, water's binding among O on Ru and CO's barrier to burning among O on Rh (with 0.44 of a layer, against the measured 0.5), and the mean absolute error was 0.18 eV (20% of the mean size) in rev-vdW-DF2, 0.33 (37%) in r²SCAN+rVV10, 0.18 (21%) in optB88-vdW and 0.27 (30%) in RPBE. These are too few for a pass.", "A lower arrangement may exist. A fragment that is no step's reactant has seldom had such a start.", "Of 161 random states and tops on covered faces, a search twice as long from another seed found one lower by over 0.1 eV for 29 (18%), by 1.12 eV at most, and only a higher one for 25. It found one for 1 of the 2 that had none.", "In 14 random cases with no spin in the narrower cells, VASP's r²SCAN+rVV10 gave the saddles' heights over their two ends within 0.008 eV of this program's on average (1.0% of their mean size), and 0.04 eV at worst."], "search": "The learned potential PET-MAD relaxed 56 starts, and then 48 changes to the lowest. Another learned potential relaxed the lowest again. DFT relaxed 4 of the proposed structures.", "reaction": "0.5 H2(g) → H*", "its_energy_eV": {"covered": {"rev-vdW-DF2": -0.75, "r²SCAN+rVV10": -0.87, "optB88-vdW": -0.7, "RPBE": -0.61, "range": "0.26 eV, 35% of their mean size (0.17 eV without RPBE)", "signs": "agree"}, "clean": {"rev-vdW-DF2": -0.7, "r²SCAN+rVV10": -0.81, "optB88-vdW": -0.67, "RPBE": -0.58}}, "rise_from_the_clean_face_eV": {"rev-vdW-DF2": -0.04, "r²SCAN+rVV10": -0.06, "optB88-vdW": -0.03, "RPBE": -0.03, "range": "0.03 eV, of values near zero (0.03 eV without RPBE)", "signs": "too near zero to tell"}, "in_rev-vdW-DF2": {"bonded": "H to 3 Mo", "bonded_on_the_clean_face": "H to 3 Mo", "bonds_to_the_slab_Å": {"H1–Mo(s)": [1.91, 2.03, 2.04]}, "bader_charge_e": -0.44, "work_function_eV": {"the_layer_alone": 4.84, "with_it": 4.85}, "wavenumbers_cm-1": "782 802 1247", "to_the_nearest_spectators_Å": ["H1–H(l) 2.72", "H1–H(l) 2.73", "H1–H(l) 2.73"], "structure_Å": "H1 0.00 0.00 1.05; Mo(s) -0.39 -1.66 -0.05; Mo(s) -1.30 0.90 -0.01; Mo(s) 1.44 0.91 -0.06; H(l) -0.93 2.56 1.06; H(l) 2.73 0.00 1.05; H(l) 0.90 -2.58 1.05"}, "notes": ["Some of the clean face's values are from a cell of another width."], "run_times": ["a search for a fragment's layers with the learned potential PET-MAD (142 atoms): 2,122 s on 16 vCPUs (AMD EPYC).", "anneals by molecular dynamics, and relaxations with a learned potential, and not DFT (116 atoms): 119 s on one shared H100.", "relaxations with a learned potential, and not DFT, 2 runs (116 to 117 atoms): 1 to 2 s each on one shared H100.", "rev-vdW-DF2 relaxation of a slab in our DFT code, 8 runs (116 to 117 atoms): 74 to 130 s each on 16 vCPUs (AMD EPYC).", "rev-vdW-DF2 single point on a slab in our DFT code, with a search for lower electronic states, 4 runs (116 to 117 atoms): 38 to 385 s each on 16 vCPUs (AMD EPYC).", "a search for a fragment's poses with the learned potential PET-MAD (101 atoms): 42 s on 16 vCPUs (AMD EPYC).", "a search for a fragment's poses among spectators with the learned potential PET-MAD (117 atoms): 156 s on 16 vCPUs (AMD EPYC).", "r²SCAN+rVV10 single point on a slab in our DFT code, with a search for lower electronic states, 2 runs (116 to 117 atoms): 212 to 225 s each on 16 vCPUs (AMD EPYC).", "optB88-vdW single point on a slab in our DFT code, with a search for lower electronic states, 2 runs (116 to 117 atoms): 72 to 75 s each on 16 vCPUs (AMD EPYC).", "RPBE single point on a slab in our DFT code, with a search for lower electronic states, 2 runs (116 to 117 atoms): 77 to 82 s each on 16 vCPUs (AMD EPYC).", "rev-vdW-DF2 force constants of an adsorbate by finite differences in our DFT code (117 atoms): 168 s on 16 vCPUs (AMD EPYC)."]}